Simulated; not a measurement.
{"formula": "La15GdO24", "space_group": "C2", "property": "electronic permittivity and Born charges", "method": {"name": "HSE06 perturbation theory, with the ions held, on the structure from r²SCAN, in its magnetic order", "program": "dft", "known_error": "In our tests of HSE06 on 15 magnetic insulators, beside four in which it gave no value or didn't finish, the electronic permittivity was typically 6% from the measured one, and no crystal's mean error was much over 10%, except in two compounds of Eu, whose values were 20 and 51% too high."}, "notes": ["The indices and the reflectance, at normal incidence, hold well below the gap and above the vibrations, and the polarisability is by Clausius and Mossotti's relation. A single permittivity is a mean over directions, and the single index and the reflectance follow from the mean electronic permittivity. The principal indices are listed lowest first, and the birefringence is their spread.", "Tensors have x along a and y in the plane of a and b, and a Born tensor is that of the atom at its site's listed position, with a row for each direction of the field. An element's sites are numbered in the structure's order.", "The structure's stability wasn't tested in HSE06.", "The remaining notes are on the crystal's structure and ground state.", "The gap in r²SCAN is typically 20 to 30% too narrow, by our tests.", "r²SCAN can choose the wrong magnetic order, or give one to a crystal that really has none."], "caution": "The crystal's structure or ground state is in some doubt; see the notes after the results.", "values": {"electronic_permittivity": 3.73, "refractive_index": 1.93, "principal_refractive_indices": [1.931, 1.931, 1.932], "birefringence": 0.001, "reflectance_below_the_gap": 0.101, "electronic_polarisability_Å3_per_formula_unit": 83.0, "electronic_permittivity_tensor": [[3.73, 0, 0], [0, 3.73, 0], [0, 0, 3.73]], "born_charges_e": [{"site": "La1", "mean": 3.91, "tensor": [[3.64, 0, -0.19], [0, 3.74, 0], [-0.12, 0, 4.34]]}, {"site": "La2", "mean": 3.91, "tensor": [[4.38, 0, -0.09], [0, 3.75, 0], [-0.15, 0, 3.59]]}, {"site": "La3", "mean": 3.91, "tensor": [[3.56, 0, -0.16], [0, 3.79, 0], [-0.1, 0, 4.37]]}, {"site": "La4", "mean": 4.02, "tensor": [[4.54, -0.01, -0.05], [0.07, 4.02, 0.8], [-0.01, 0.79, 3.5]]}, {"site": "La5", "mean": 4.01, "tensor": [[3.49, -0.77, 0.02], [-0.76, 4.01, 0], [-0.03, 0.06, 4.52]]}, {"site": "La6", "mean": 3.9, "tensor": [[3.81, 0.23, -0.04], [0.27, 4.11, -0.3], [-0.05, -0.27, 3.78]]}, {"site": "La7", "mean": 3.91, "tensor": [[3.82, -0.28, -0.05], [-0.3, 4.08, 0.28], [-0.06, 0.22, 3.81]]}, {"site": "La8", "mean": 3.91, "tensor": [[3.91, 0.3, 0.2], [0.26, 3.84, 0.27], [0.2, 0.31, 3.97]]}, {"site": "La9", "mean": 3.9, "tensor": [[3.94, 0.32, 0.18], [0.27, 3.85, 0.28], [0.19, 0.3, 3.92]]}, {"site": "Gd", "mean": 3.69, "tensor": [[4.15, 0, -0.11], [0, 3.49, 0], [-0.17, 0, 3.42]]}, {"site": "O1", "mean": -2.57, "tensor": [[-2.47, 0.36, -0.04], [0.28, -2.82, 0.04], [0, 0.02, -2.41]]}, {"site": "O2", "mean": -2.62, "tensor": [[-2.49, -0.02, 0.01], [-0.04, -2.88, -0.32], [-0.03, -0.36, -2.5]]}, {"site": "O3", "mean": -2.62, "tensor": [[-2.51, 0.02, 0], [0.04, -2.89, 0.34], [-0.05, 0.37, -2.47]]}, {"site": "O4", "mean": -2.62, "tensor": [[-2.49, -0.36, -0.04], [-0.33, -2.88, -0.05], [0, -0.04, -2.49]]}, {"site": "O5", "mean": -2.57, "tensor": [[-2.38, 0.14, -0.17], [0.13, -2.4, 0.19], [-0.18, 0.12, -2.95]]}, {"site": "O6", "mean": -2.62, "tensor": [[-2.43, -0.14, -0.2], [-0.14, -2.46, -0.18], [-0.2, -0.13, -2.96]]}, {"site": "O7", "mean": -2.62, "tensor": [[-2.93, 0.11, -0.19], [0.17, -2.47, 0.16], [-0.19, 0.16, -2.44]]}, {"site": "O8", "mean": -2.63, "tensor": [[-3.01, -0.1, -0.18], [-0.16, -2.46, -0.17], [-0.17, -0.17, -2.43]]}, {"site": "O9", "mean": -2.61, "tensor": [[-2.41, 0.19, 0.18], [0.21, -2.49, -0.16], [0.23, -0.18, -2.93]]}, {"site": "O10", "mean": -2.62, "tensor": [[-2.46, -0.17, 0.18], [-0.21, -2.51, 0.17], [0.22, 0.19, -2.9]]}, {"site": "O11", "mean": -2.62, "tensor": [[-2.89, -0.2, 0.24], [-0.18, -2.53, 0.22], [0.19, 0.19, -2.46]]}, {"site": "O12", "mean": -2.61, "tensor": [[-2.91, 0.2, 0.24], [0.17, -2.51, -0.24], [0.19, -0.2, -2.43]]}]}, "structure": {"cell": {"a": 16.01, "b": 11.339, "c": 11.338, "beta": 134.86}, "sites": [["La", "2a", 0, 0.0005, 0], ["La", "2a", 0, 0.5, 0], ["La", "2b", 0, 0.5573, 0.5], ["La", "4c", 0.0006, 0.2776, 0.7494], ["La", "4c", 0.0019, 0.7813, 0.7497], ["La", "4c", 0.2198, 0.0301, 0.4716], ["La", "4c", 0.2222, 0.5286, 0.973], ["La", "4c", 0.2493, 0.2775, 0.7768], ["La", "4c", 0.2484, 0.7808, 0.7193], ["Gd", "2b", 0, 0.0606, 0.5], ["O", "4c", 0.0974, 0.9126, 0.4916], ["O", "4c", 0.1025, 0.1506, 0.2134], ["O", "4c", 0.1024, 0.4068, 0.7128], ["O", "4c", 0.1022, 0.6507, 0.9911], ["O", "4c", 0.1256, 0.1346, 0.769], ["O", "4c", 0.129, 0.4184, 0.2776], ["O", "4c", 0.1282, 0.6415, 0.4794], ["O", "4c", 0.1289, 0.9182, 0.9823], ["O", "4c", 0.1348, 0.1758, 0.5162], ["O", "4c", 0.1394, 0.3799, 0.0175], ["O", "4c", 0.1405, 0.6762, 0.7617], ["O", "4c", 0.14, 0.8804, 0.2638]], "relaxed_in": "r²SCAN", "starting_structure": "a guess, made by putting other elements into another crystal's structure, and relaxing or resizing it with learned potentials"}, "ground_state": {"method": "r²SCAN", "program": "dft", "energy_above_hull_meV_per_atom": 5, "magnetic_order": "ferromagnetic", "kind_of_order_is_decided_in_this_method": false}, "notes_on_the_results": {"notes": ["The remaining notes are on the crystal's structure and ground state.", "The magnetic order is undecided, since the lowest states are too close to rank with confidence. The spins lie 9.8 Å or more apart and hardly couple, so they would be paramagnetic at all but the lowest temperatures."]}, "run_times": {"this_property": ["HSE06 single point (40 atoms, 4 k-points, spin-polarised): 90 s on 16 vCPUs (Intel Xeon).", "HSE06 DFPT permittivity and Born charges with their ground state (40 atoms, 4 k-points, further k-points of its own for the field's response, spin-polarised): 17 min on 32 vCPUs (Intel Xeon).", "Together these used 9.7 vCPU-hours."]}}